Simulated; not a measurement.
{"formula": "LiMn3Al2O6(OH)6", "space_group": "C2/m", "property": "electric field gradients and quadrupole couplings", "method": {"name": "r²SCAN+U+rVV10 (U = 1.7 eV on Mn)", "program": "dft", "known_error": "In our tests on 74 crystals, none a known magnet or with a U, 83 quadrupole couplings lay typically 10% from the measured ones, but small ones can be far off, and in four salts with nearly degenerate d orbitals Fe's Mössbauer splittings were mostly 1.6 to 3 times too large."}, "notes": ["The gradients are for atoms at rest. Vzz is the tensor's principal value of largest size. A coupling is the size of eQVzz/h, for the isotope's tabulated quadrupole moment Q (Stone, IAEA, INDC(NDS)-0833, 2021). A site's number counts its element's sites in the structure's order.", "The gradients are those of the magnetic state, whose order, uneven filling of the orbitals or slight distortion can give a site a gradient or an asymmetry that the structure's symmetry forbids. Where it makes a site's atoms differ, the largest is given. An NQR line leaves out the hyperfine field of that order, which would split it.", "Our tests had no ²H. Where water or a CH₃, NH₃ or NH₄ group turns, a measured coupling is an average, and can be far smaller.", "The remaining notes are on the crystal's structure and ground state.", "In our tests on oxides, the gap in r²SCAN with a U missed measured ones by 0.5 eV on average, and was about as often too wide as too narrow.", "r²SCAN+U+rVV10 can choose the wrong magnetic order, or give one to a crystal that really has none."], "caution": "Some of these results are doubtful; see the notes after them.", "values": {"sites": {"Li": {"Vzz_1e21_V_per_m2": -0.028, "asymmetry": 0.29, "isotope": "7Li", "quadrupole_coupling_size_MHz": 0.027, "highest_NQR_line_MHz": 0.014}, "Mn1": {"Vzz_1e21_V_per_m2": -5.91, "asymmetry": 0.77, "isotope": "55Mn", "quadrupole_coupling_size_MHz": 47.2, "highest_NQR_line_MHz": 13.0}, "Mn2": {"Vzz_1e21_V_per_m2": 1.9, "asymmetry": 0.59, "isotope": "55Mn", "quadrupole_coupling_size_MHz": 15.2, "highest_NQR_line_MHz": 4.3}, "Al": {"Vzz_1e21_V_per_m2": 0.44, "asymmetry": 0.17, "Vzz_axis": "at 82° to its shortest bond (to O)", "isotope": "27Al", "quadrupole_coupling_size_MHz": 1.55, "highest_NQR_line_MHz": 0.463}, "O1": {"Vzz_1e21_V_per_m2": -6.62, "asymmetry": 0.44, "isotope": "17O", "quadrupole_coupling_size_MHz": 4.09, "highest_NQR_line_MHz": 1.19}, "O2": {"Vzz_1e21_V_per_m2": 11.0, "asymmetry": 0.48, "isotope": "17O", "quadrupole_coupling_size_MHz": 6.8, "highest_NQR_line_MHz": 1.96}, "O3": {"Vzz_1e21_V_per_m2": -3.02, "asymmetry": 0.8, "isotope": "17O", "quadrupole_coupling_size_MHz": 1.87, "highest_NQR_line_MHz": 0.511}, "O4": {"Vzz_1e21_V_per_m2": 11.2, "asymmetry": 0.5, "isotope": "17O", "quadrupole_coupling_size_MHz": 6.96, "highest_NQR_line_MHz": 2.0}, "H1": {"Vzz_1e21_V_per_m2": 3.62, "asymmetry": 0.05, "isotope": "2H", "quadrupole_coupling_size_MHz": 0.251, "highest_NQR_line_MHz": 0.191}, "H2": {"Vzz_1e21_V_per_m2": 3.78, "asymmetry": 0.05, "isotope": "2H", "quadrupole_coupling_size_MHz": 0.261, "highest_NQR_line_MHz": 0.199}}}, "structure": {"cell": {"a": 5.1, "b": 8.65, "c": 9.555, "beta": 100.19}, "sites": [["Li", "2a", 0, 0, 0], ["Mn", "2d", 0, 0.5, 0.5], ["Mn", "4h", 0, 0.1649, 0.5], ["Al", "4g", 0, 0.3329, 0], ["O", "4i", 0.1682, 0, 0.6093], ["O", "4i", 0.3275, 0, 0.8964], ["O", "8j", 0.2051, 0.331, 0.6002], ["O", "8j", 0.2156, 0.1803, 0.1042], ["H", "4i", 0.2686, 0, 0.7936], ["H", "8j", 0.2419, 0.1748, 0.2074]], "relaxed_in": "r²SCAN+U+rVV10 (U = 1.7 eV on Mn)", "starting_structure": "a calculated one from the Materials Project"}, "ground_state": {"method": "r²SCAN+U+rVV10", "program": "dft", "energy_above_hull_meV_per_atom": 0, "magnetic_order": "antiferromagnetic"}, "notes_on_the_results": {"notes": ["By Löwdin's projections, Al's p orbital along the axis of Vzz holds 0.40 electrons, and the two across it 0.41 each on average. These counts move charge from anions to cations, so they compare only between sites with like neighbours, and to about 0.03 electron. In our tests an imbalance of under 0.2 electron followed the gradient poorly.", "Where the asymmetry is near 1, Vzz's sign and axis say little.", "The remaining notes are on the crystal's structure and ground state.", "The electrons with a U may settle in several states, and this is the lowest that a search found in this cell."]}, "run_times": {"this_property": ["r²SCAN+U+rVV10 single point with electric field gradients (48 atoms, 120 k-points, spin-polarised): 75 s on 16 vCPUs (AMD EPYC).", "r²SCAN+U+rVV10 single point (48 atoms, 120 k-points, spin-polarised): 1.8 min on 16 vCPUs (AMD EPYC).", "Together these used 49 vCPU-minutes."]}}